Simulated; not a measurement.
{"material": "amorphous SiO₂/largely crystalline HfO₂ with an oxide layer of 75% Na and 25% Dy", "family": "dipole layers between amorphous silica and largely crystalline hafnia", "design": {"dopant": "Na", "codopant": "Dy", "share": 25}, "added_cations_1e14_per_cm2": {"Dy": 1.81, "Na": 5.44}, "method": "Learned potentials made this structure. NEP89 quenched the two films, and PET-MAD relaxed them, and then, with every mass set to 25 u, melted the middle of the stack at 5000 K, held it at 3200 K for 4.5 ps, cooled it to 1400 K in 9 ps and then to 100 K, and relaxed it. r²SCAN in our DFT code at 500 eV (PAW, Γ point, dipole correction) then relaxed it for up to 12 steps, towards 0.12 eV/Å. Atoms tagged 0 stayed where the potentials put them, and those tagged 2 moved as one body. The undoped stacks' and crystalline oxides' values were calculated beforehand in our DFT code, with the same PAW files. A threshold shift is the vacuum step of a blank, which is the same stack with a layer of HfO₂, less this stack's. The learned potential is poor for open 4f shells, so it melted Y in place of Dy, and only the DFT relaxation tells the two apart. There Dy is trivalent, with its 4f electrons held in the core, so their levels are left out of the gap.", "check_against_measurements": "This method missed its check: for six elements, differences between mean shifts were 0.32 V off, where 0.25 was allowed and predicting no change gives 0.44. That supports a large change's direction, and not its size. The other quantities are unchecked. Measured with Dy alone, in other stacks: about −0.25 V from a 1 nm cap, of which an unknown share reached the interface (Van Elshocht et al., Journal of Vacuum Science and Technology B 27, 209, 2009). No measured shift was compared for Na.", "limits": "There is no silicon channel, gate metal or fixed charge, and the layer was put at the interface by hand. The potentials have no explicit long-range electrostatics. PET-MAD's energies favour large dipoles more than r²SCAN's do, so it probably exaggerates differences between layers. The slab's free faces can set its gap. The melt's height is fixed by an assumed volume for each oxide, which the added thickness mostly repeats.", "note": "This is one small glass. Its step scatters from glass to glass by 0.6 to 1.2 V, depending on the layer, so only the mean of many is a prediction. A state's shares are as our DFT code divides it among the atoms, and another division would give other shares.", "caution": "Some of these results are doubtful; see the notes after them.", "zero_of_the_shifts": "The blank only adds HfO₂ to HfO₂, which should shift nothing, yet its vacuum step lies 0.26 ± 0.05 V from that of the stack with no layer, for an unknown cause. So the zero of these shifts is unsure by about that much, and those from the blank were mostly more negative than the measured ones.", "threshold_shift_of_all_cells_V": {"mean": -1.34, "standard_error": 0.082, "cells": 127, "mean_from_the_stack_with_no_layer": -1.087}, "r2SCAN": {"vacuum_step_hafnia_less_silica_eV": -0.561, "slab_gap_eV": 3.664, "highest_filled_state_shares": {"O": 0.94, "Si": 0.04, "Hf": 0.0, "Dy": 0.0, "Na": 0.02}, "lowest_empty_state_shares": {"O": 0.46, "Si": 0.03, "Hf": 0.47, "Dy": 0.0, "Na": 0.03}, "threshold_shift_V": -0.716, "largest_force_left_eV_per_angstrom": 0.926, "dopants": {"Dy": {"effective_coordination_number": 5.58, "oxygen_bond_angstrom": 2.243, "share_of_its_oxygens_on_Si": 0.33, "share_of_its_oxygens_on_Hf": 0.75}, "Na": {"effective_coordination_number": 3.34, "oxygen_bond_angstrom": 2.348, "share_of_its_oxygens_on_Si": 0.83, "share_of_its_oxygens_on_Hf": 0.22}}, "Si_O_Si_bridges": 41, "oxygens_on_one_Si": 14, "O_O_bonds": 0}, "structure_from_the_learned_potentials": {"cell_angstrom": [10.5, 10.5, 28.0], "elements": "O O O O O O Si O Si Si Si O O O O O Si Si Si O O O O O O Si Si Si O O O Si O O O O Si O O O O Si O O O O Si Si O O Si Si O O Si O O O O O Si Si Si Si O O O Si O O O Si O O Hf O O Hf Hf Hf O O O Hf O O O O Hf O O O Hf O O Hf O O O O Hf O Hf O O Hf O O O O O O Hf Hf Hf O Hf Hf O O O Hf Hf O Hf O O O Hf O Hf O O O O O O O O Hf Hf O O Hf Dy Na Na O Dy Na Na O O O Na O O Na", "tags": "01000110010010111010110110011101111010000110111101110000110000011010101022221112112112212212212122211122122221112211111112221112121121212122221111111111111111", "positions_angstrom": [[2.609, 7.785, 8.063], [7.706, 7.58, 12.082], [5.663, 5.964, 8.28], [4.306, 8.141, 6.114], [8.296, 1.01, 5.951], [8.282, 0.772, 12.403], [9.812, 1.346, 12.249], [8.242, 5.737, 7.275], [5.286, 4.387, 8.214], [9.82, 4.078, 10.968], [10.488, 8.053, 6.229], [6.395, 3.799, 7.204], [6.579, 2.597, 11.602], [2.153, 3.563, 5.495], [5.217, 3.822, 9.714], [1.241, 9.69, 9.282], [3.406, 4.874, 13.245], [8.825, 5.439, 5.788], [1.283, 8.062, 8.941], [3.838, 4.085, 7.552], [4.273, 1.178, 9.697], [0.517, 7.696, 12.758], [0.274, 1.742, 5.784], [6.529, 5.289, 11.41], [6.792, 0.699, 15.473], [6.728, 1.001, 6.281], [0.624, 3.317, 6.029], [5.406, 6.851, 14.915], [7.755, 6.82, 9.568], [10.18, 0.544, 10.813], [6.477, 1.127, 7.909], [5.505, 0.452, 9.051], [0.877, 4.204, 10.324], [6.631, 0.18, 10.281], [4.375, 4.007, 12.193], [6.797, 8.0, 7.299], [0.376, 3.268, 9.065], [1.538, 8.068, 5.711], [9.853, 0.628, 7.979], [2.889, 5.972, 6.039], [6.051, 10.086, 5.858], [1.832, 7.374, 11.925], [1.197, 1.865, 9.246], [4.785, 4.361, 5.135], [5.615, 0.337, 12.675], [9.315, 3.321, 9.561], [6.75, 0.953, 11.741], [0.303, 0.497, 9.303], [9.567, 6.902, 5.491], [9.762, 2.972, 12.121], [8.952, 3.31, 16.045], [7.755, 6.34, 11.134], [9.976, 4.324, 5.459], [4.895, 9.647, 8.179], [7.15, 6.618, 8.092], [6.222, 2.207, 5.298], [5.127, 7.016, 16.544], [1.216, 7.231, 10.292], [7.487, 4.775, 5.026], [0.604, 3.731, 7.583], [3.409, 4.463, 6.018], [5.507, 8.925, 6.861], [6.265, 3.812, 5.584], [5.717, 3.914, 11.269], [5.136, 8.198, 14.142], [0.049, 7.833, 7.88], [0.474, 1.104, 13.365], [2.859, 7.511, 6.479], [9.118, 5.435, 11.377], [9.984, 9.557, 5.88], [8.819, 1.956, 17.049], [9.77, 0.587, 6.372], [8.768, 3.575, 20.96], [1.775, 8.826, 20.967], [7.018, 10.239, 21.446], [3.518, 1.18, 22.975], [0.031, 4.739, 19.395], [3.397, 0.753, 17.443], [1.698, 3.351, 18.829], [5.27, 2.327, 22.548], [1.662, 9.987, 17.368], [5.325, 4.588, 17.294], [3.524, 8.871, 22.926], [10.466, 0.625, 17.739], [3.237, 0.993, 15.295], [1.772, 6.104, 21.158], [7.021, 6.43, 22.97], [10.454, 7.487, 19.182], [7.02, 4.989, 21.444], [1.771, 3.576, 20.963], [9.314, 4.388, 17.263], [5.273, 3.573, 20.962], [3.52, 10.239, 21.449], [3.577, 7.496, 18.959], [8.77, 8.824, 20.964], [6.996, 5.848, 17.063], [0.022, 6.43, 22.972], [5.269, 0.852, 21.16], [7.021, 1.181, 22.97], [1.622, 7.226, 17.281], [0.092, 6.02, 17.791], [1.633, 4.632, 17.316], [8.769, 2.327, 22.546], [3.522, 3.622, 22.92], [4.396, 5.612, 14.358], [1.772, 7.575, 22.55], [1.771, 0.854, 21.159], [0.02, 1.182, 22.973], [3.522, 6.428, 22.971], [3.51, 4.642, 19.315], [6.954, 6.384, 15.071], [3.498, 10.026, 19.25], [0.02, 10.24, 21.448], [3.521, 4.989, 21.444], [8.625, 8.445, 18.776], [8.8, 9.905, 17.387], [5.249, 3.297, 18.811], [1.532, 2.193, 14.807], [7.162, 4.709, 19.161], [6.803, 7.4, 18.552], [7.534, 3.916, 15.686], [5.271, 7.576, 22.546], [1.77, 2.326, 22.548], [0.02, 8.872, 22.924], [5.201, 8.662, 18.804], [3.346, 2.187, 18.874], [5.193, 1.88, 17.306], [8.77, 0.851, 21.158], [1.769, 8.578, 18.839], [5.269, 8.824, 20.961], [6.945, 0.686, 17.392], [6.947, 9.892, 19.23], [5.271, 6.101, 21.156], [7.058, 2.147, 18.948], [7.018, 8.872, 22.92], [1.477, 1.946, 16.922], [7.02, 3.623, 22.922], [5.076, 9.859, 17.147], [0.018, 3.623, 22.919], [0.02, 4.991, 21.445], [8.771, 7.576, 22.549], [8.771, 6.103, 21.158], [0.044, 9.975, 19.356], [8.709, 3.304, 18.945], [5.087, 10.273, 14.675], [5.532, 3.143, 15.337], [3.111, 2.978, 10.107], [2.464, 5.856, 12.408], [3.444, 5.9, 17.476], [5.393, 8.359, 11.91], [9.501, 8.837, 11.594], [10.488, 2.155, 19.077], [8.85, 6.935, 17.235], [10.216, 3.092, 15.095], [9.078, 6.999, 13.883], [2.58, 3.702, 14.054], [3.075, 8.361, 11.814], [3.047, 10.281, 10.886]]}, "structure_after_r2SCAN": {"cell_angstrom": [10.5, 10.5, 28.0], "elements": "O O O O O O Si O Si Si Si O O O O O Si Si Si O O O O O O Si Si Si O O O Si O O O O Si O O O O Si O O O O Si Si O O Si Si O O Si O O O O O Si Si Si Si O O O Si O O O Si O O Hf O O Hf Hf Hf O O O Hf O O O O Hf O O O Hf O O Hf O O O O Hf O Hf O O Hf O O O O O O Hf Hf Hf O Hf Hf O O O Hf Hf O Hf O O O Hf O Hf O O O O O O O O Hf Hf O O Hf Dy Na Na O Dy Na Na O O O Na O O Na", "tags": "01000110010010111010110110011101111010000110111101110000110000011010101022221112112112212212212122211122122221112211111112221112121121212122221111111111111111", "positions_angstrom": [[2.609, 7.785, 8.063], [7.576, 7.504, 12.098], [5.663, 5.964, 8.28], [4.306, 8.141, 6.114], [8.296, 1.01, 5.951], [7.979, 0.606, 12.325], [9.484, 1.169, 12.099], [8.242, 5.737, 7.275], [5.286, 4.387, 8.214], [9.65, 3.977, 10.922], [10.488, 8.053, 6.229], [6.395, 3.799, 7.204], [6.391, 2.522, 11.551], [2.153, 3.563, 5.495], [5.17, 3.812, 9.688], [1.273, 9.732, 9.25], [3.0, 4.649, 13.027], [8.825, 5.439, 5.788], [1.282, 8.105, 8.933], [3.838, 4.085, 7.552], [4.17, 1.243, 9.52], [0.356, 7.606, 12.822], [0.274, 1.742, 5.784], [6.364, 5.264, 11.414], [6.171, -0.251, 14.895], [6.728, 1.001, 6.281], [0.624, 3.317, 6.029], [4.987, 6.31, 14.711], [7.709, 6.769, 9.594], [9.905, 0.396, 10.677], [6.477, 1.127, 7.909], [5.435, 0.48, 8.997], [0.713, 4.186, 10.332], [6.457, 0.125, 10.246], [4.156, 3.924, 12.073], [6.797, 8.0, 7.299], [0.273, 3.255, 9.048], [1.538, 8.068, 5.711], [9.853, 0.628, 7.979], [2.889, 5.972, 6.039], [6.051, 10.086, 5.858], [1.685, 7.406, 11.993], [1.093, 1.862, 9.331], [4.785, 4.361, 5.135], [5.16, 0.308, 12.454], [9.189, 3.306, 9.455], [6.453, 0.878, 11.71], [0.245, 0.468, 9.307], [9.567, 6.902, 5.491], [9.541, 2.787, 11.972], [8.247, 2.624, 15.32], [7.649, 6.257, 11.161], [9.976, 4.324, 5.459], [4.895, 9.647, 8.179], [7.15, 6.618, 8.092], [6.222, 2.207, 5.298], [4.701, 6.554, 16.338], [1.221, 7.35, 10.324], [7.487, 4.775, 5.026], [0.604, 3.731, 7.583], [3.409, 4.463, 6.018], [5.507, 8.925, 6.861], [6.265, 3.812, 5.584], [5.578, 3.865, 11.265], [4.876, 7.585, 13.816], [0.049, 7.833, 7.88], [0.126, 0.765, 13.165], [2.859, 7.511, 6.479], [8.965, 5.314, 11.396], [9.984, 9.557, 5.88], [8.244, 1.319, 16.42], [9.77, 0.587, 6.372], [8.118, 2.863, 20.325], [1.126, 8.114, 20.332], [6.369, 9.528, 20.81], [2.869, 0.468, 22.339], [-0.629, 4.018, 18.674], [2.796, 0.099, 16.889], [1.096, 2.663, 18.208], [4.62, 1.615, 21.913], [1.048, 9.319, 16.764], [4.779, 3.943, 16.73], [2.874, 8.159, 22.29], [9.851, -0.041, 17.128], [2.697, 0.623, 14.808], [1.122, 5.392, 20.522], [6.372, 5.719, 22.334], [9.89, 6.734, 18.571], [6.37, 4.278, 20.809], [1.121, 2.864, 20.328], [8.256, 3.815, 16.573], [4.624, 2.861, 20.326], [2.87, 9.527, 20.814], [2.917, 6.788, 18.324], [8.12, 8.112, 20.328], [6.438, 5.243, 16.876], [-0.628, 5.718, 22.337], [4.619, 0.141, 20.525], [6.371, 0.469, 22.335], [0.977, 6.524, 16.606], [-0.548, 5.334, 17.114], [1.038, 3.904, 16.605], [8.12, 1.616, 21.91], [2.872, 2.91, 22.284], [3.743, 5.226, 14.375], [1.123, 6.863, 21.914], [1.121, 0.142, 20.524], [-0.63, 0.47, 22.337], [2.873, 5.717, 22.335], [2.839, 3.965, 18.647], [6.396, 5.57, 14.812], [2.885, 9.296, 18.648], [-0.629, 9.529, 20.813], [2.871, 4.278, 20.808], [8.097, 7.839, 18.207], [8.209, 9.26, 16.752], [4.633, 2.61, 18.197], [1.073, 1.954, 14.52], [6.521, 4.029, 18.643], [6.32, 6.741, 18.282], [6.981, 2.751, 14.489], [4.622, 6.864, 21.91], [1.121, 1.615, 21.912], [-0.63, 8.16, 22.288], [4.572, 7.953, 18.148], [2.768, 1.502, 18.334], [4.603, 1.218, 16.701], [8.121, 0.139, 20.522], [1.158, 7.863, 18.197], [4.619, 8.113, 20.326], [6.315, -0.023, 16.761], [6.298, 9.24, 18.562], [4.622, 5.39, 20.52], [6.449, 1.491, 18.335], [6.368, 8.161, 22.285], [0.9, 1.312, 16.496], [6.371, 2.912, 22.286], [4.355, 9.208, 16.53], [-0.632, 2.911, 22.284], [-0.629, 4.279, 20.81], [8.121, 6.864, 21.913], [8.122, 5.391, 20.522], [-0.638, 9.237, 18.712], [8.097, 2.585, 18.296], [4.305, 9.636, 14.067], [4.905, 2.381, 14.672], [3.034, 3.026, 9.942], [2.334, 5.857, 12.223], [2.848, 5.221, 16.802], [5.264, 7.904, 11.649], [9.361, 8.752, 11.655], [9.835, 1.444, 18.507], [8.265, 6.386, 16.658], [9.726, 2.723, 14.743], [8.634, 7.123, 14.118], [2.068, 3.432, 13.557], [2.888, 8.496, 12.083], [3.098, 10.373, 10.887]]}, "notes_on_the_results": {"known_limit": "Where our DFT code holds a lanthanide's 4f shell in the core, it uses pslibrary's PAW files with an added f projector. That projector was set by agreement with VASP, so a repeat in VASP isn't wholly independent. "}, "run_times": ["melt and quench of 2 cells with the learned potential PET-MAD, 64 runs (158 atoms): 2,603 to 5,170 s each on 4 vCPUs (AMD EPYC, Intel Xeon).", "r²SCAN relaxation in our DFT code, 127 runs (158 atoms): 119 to 779 s each on 16 vCPUs (AMD EPYC, Intel Xeon).", "HSE06 single point in our DFT code, 4 runs (158 atoms): 431 to 1,361 s each on 16 vCPUs (AMD EPYC, Intel Xeon)."]}